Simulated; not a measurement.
{"material": "amorphous Bi₅₀La₅₀ oxide", "nominal_atomic_percent": {"Bi": 20.0, "La": 20.0, "O": 60.0}, "how_its_cells_were_made": "The learned potential PET-MAD-S 1.6 cooled 6 melts of about 100 atoms (starting temperature 3900 to 4300 K) at 87 to 96 K/ps, with its pressure corrected to DFT's, to 45% of their starting temperature, and then to 300 K in a few ps. VASP, in r²SCAN+rVV10 without spin, then relaxed each glass's atoms and volume at 0 K. Springs kept the hot anions from pairing. So fast a quench leaves more disorder than a real glass has, and the composition may really crystallise or unmix.", "cell": "Number 3 of 6. One cell's values scatter about the glass's.", "atoms_in_the_cell": {"Bi": 20, "La": 20, "O": 60}, "structure": {"method": "A learned potential's quench, last relaxed in r²SCAN+rVV10 by our DFT code.", "cubic_cell_side_angstrom": 12.186, "positions_angstrom": {"Bi": [[11.72, 4.48, 7.22], [9.23, 10.02, 9.93], [10.84, 9.82, 4.54], [9.44, 7.61, 6.64], [9.99, 8.73, 1.04], [1.36, 8.54, 10.42], [8.99, 3.81, 9.53], [5.72, 11.18, 2.16], [11.82, 5.99, 3.85], [0.62, 0.28, 5.2], [3.61, 6.3, 2.73], [6.62, 2.15, 7.11], [7.06, 7.54, 9.28], [4.39, 0.35, 5.29], [5.73, 4.99, 0.08], [11.98, 10.22, 7.89], [3.75, 9.6, 7.94], [4.76, 2.11, 11.17], [7.29, 10.55, 6.21], [9.04, 4.69, 1.65]], "La": [[10.06, 0.86, 7.48], [1.69, 7.33, 6.39], [5.47, 6.08, 6.42], [11.12, 2.16, 2.82], [11.02, 6.59, 10.29], [7.32, 7.62, 3.33], [2.56, 5.26, 9.17], [12.15, 3.25, 11.47], [1.38, 8.85, 1.78], [6.19, 11.54, 9.56], [8.72, 4.43, 5.23], [5.22, 8.66, 0.19], [2.68, 2.72, 2.24], [6.36, 2.81, 3.14], [11.68, 11.83, 11.57], [8.36, 1.24, 0.3], [2.89, 11.47, 11.91], [2.67, 3.53, 5.7], [2.11, 1.4, 8.81], [4.01, 9.23, 4.51]], "O": [[6.44, 0.94, 5.36], [10.82, 11.49, 9.3], [10.88, 8.8, 9.14], [10.06, 4.6, 11.2], [4.3, 8.11, 6.6], [0.77, 5.14, 5.46], [2.25, 7.58, 3.92], [0.56, 3.3, 1.53], [11.59, 8.54, 3.02], [2.44, 9.97, 6.34], [5.06, 6.93, 4.07], [7.36, 8.78, 7.54], [6.86, 1.18, 10.69], [1.38, 3.49, 7.87], [2.49, 7.87, 8.7], [3.28, 3.21, 9.99], [7.77, 6.47, 5.82], [10.65, 2.61, 9.21], [2.86, 8.74, 11.84], [9.23, 8.23, 11.24], [9.71, 5.46, 8.44], [8.63, 2.76, 6.96], [9.23, 7.01, 1.96], [6.12, 6.7, 1.18], [10.47, 6.09, 5.49], [0.8, 5.33, 10.74], [3.61, 1.52, 6.79], [11.84, 8.07, 0.19], [5.37, 11.05, 7.07], [7.61, 5.01, 3.21], [3.58, 1.34, 0.6], [4.09, 0.43, 9.99], [3.26, 5.43, 6.87], [10.88, 1.04, 5.01], [10.56, 4.31, 3.54], [4.71, 4.06, 1.63], [2.96, 4.64, 3.7], [4.22, 1.99, 3.93], [6.24, 9.66, 4.53], [11.82, 8.58, 5.92], [9.07, 8.72, 4.8], [9.33, 11.25, 11.68], [1.0, 10.98, 1.06], [5.53, 6.26, 8.78], [1.26, 2.04, 4.25], [1.04, 1.2, 10.89], [3.76, 9.47, 2.15], [5.23, 11.03, 0.05], [0.45, 0.55, 7.25], [10.73, 1.51, 0.48], [6.32, 3.79, 5.64], [6.79, 0.8, 1.89], [10.29, 10.72, 6.71], [6.89, 9.48, 1.74], [8.8, 2.56, 2.51], [0.32, 6.18, 8.1], [5.98, 9.09, 10.14], [7.33, 3.75, 0.49], [7.78, 0.16, 7.96], [1.46, 10.61, 10.1]]}}, "density": {"method": "The volume that VASP's r²SCAN+rVV10 gave after the learned potential's quench.", "known_error": "It was 4% from the measured density (root mean square) in 45 oxide glasses and dense films.", "g_per_cm3": 7.27}, "thermal_conductivity": {"method": "Calculated by the harmonic theory of Allen and Feldman, in r²SCAN+rVV10 without spin, by our plane-wave PAW DFT code. That relaxed the cell's atoms again at its volume, to 0.003 eV/Å, and found its force constants by perturbation theory, at 500 eV and Γ. They were interpolated to 4×4×4 wavevectors, with the long-ranged forces of the Born charges. A mode's diffusivity sums its couplings to the others by the heat flux, and we gave that sum's delta function a Gaussian's standard deviation of 0.72 meV, which is four spacings of the lower half of the modes. The modes have Bose–Einstein statistics, and the structure is frozen at every temperature. Anharmonicity, the long free paths of sound waves, any electrons' heat and a film's interfaces are left out.", "known_error": "It usually reads low, and it failed its check on films. For about 55 bulk oxide glasses at room temperature, it gave a median 0.8 of the measured value, and 0.65 to 1.1 for eight in ten. About a quarter of those were measured as diffusivities, which we multiplied by our own heat capacities. For 19 oxide and nitride films the median was 0.8 too, but that range was 0.5 to 1.6, and it predicted the changes between one laboratory's films no better than assuming none. In–Zn and In–Ga–Zn oxides read 0.45 to 0.75, and no oxide of Hf or Zr could be checked. Other temperatures are nearly unchecked, and the cold values can be much lower still, as Si₃N₄'s was at 100 K.", "at_300_k_w_per_m_k": 0.543, "along_x_y_and_z_at_300_k_w_per_m_k": [0.566, 0.549, 0.514], "by_temperature_w_per_m_k": {"100 K": 0.321, "150 K": 0.413, "200 K": 0.475, "250 K": 0.516, "300 K": 0.543, "400 K": 0.576, "500 K": 0.592, "600 K": 0.602}}, "dielectric_response": {"method": "Perturbation theory in r²SCAN+rVV10 by our DFT code, on a shifted 2×2×2 mesh, with the ions' part from the harmonic modes at Γ. One soft mode can dominate that part in a cell.", "known_error": "These weren't themselves checked against measurements. In 356 oxide cells both constants were a median 2% above those of a method in VASP, whose static constant erred by about 25% against measured oxides. That one was 1.6 to 1.8 times too high for five of nine films with much La or Zr, and only 0.4 to 0.6 of the four highest measured constants, those of Nb₂O₅, SrTa₂O₆, LaLuO₃ and a bismuth borate.", "electronic_dielectric_constant": 4.7, "static_dielectric_constant": 24.0, "mean_born_charges_e": {"Bi": 3.48, "La": 4.21, "O": -2.56}}, "run_times": ["r²SCAN+rVV10 relaxation, perturbation theory with a field and Allen–Feldman sums in our DFT code (100 atoms): 877 s on 16 vCPUs (AMD EPYC)."]}